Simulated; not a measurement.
{"formula": "TiO2", "space_group": "P4_2/mnm", "property": "point defect", "of": {"defect": "In on Ti's site"}, "method": {"name": "DD-RSH-CAM supercell at one k-point, with the atoms relaxed from where r²SCAN left them after a search in PBEsol, and corrected for its size, with r²SCAN's changes of energy in a larger supercell of 192 atoms", "program": "VASP 6.6.1, with our DFT code for the band gap and the permittivities, and pydefect 0.10.1 for the correction", "known_error": "Four deep acceptors' levels were 0.4 to 1.2 eV deeper than measured; those tests had no larger supercell and no relaxation in the hybrid. This method failed a later check on impurities of many sorts, though it would have passed without the cases in Ge. It missed 6 of 24 measured levels, and we allowed at most a fifth. With each missed one put at a band edge, it was off by 19% of the gap on average, and a guess of mid-gap by 28%. That leaves out 82 more, which it hadn't settled or hadn't been run for. Of the 17 in hosts other than Ge it missed 3, and was off by 14%, against that guess's 25%."}, "notes": ["Charges from +1 to −1 were calculated, in a supercell of 78 atoms whose images lie 9.7 Å apart. There, at one mean-value k-point, away from Γ, VASP relaxed 14 defect structures with PBEsol, and then, with r²SCAN, the best at each charge that the defect held. A relaxation stops, often at its first step in the second functional, once it is predicted to gain under 4 meV more in the first or 8 meV in the second, and that gain is counted. One that runs out of steps may have up to 50 meV left. The size correction (after Kumagai and Oba) uses a static permittivity of over 200.", "This In has no valence electron left to give once the defect's charge is −1, so at +1 the further holes are on the host's atoms. Only the nearest neighbours are listed, so longer bonds may be left out.", "The remaining notes are on the crystal's structure and ground state.", "A real form can lie above another if it is made at high pressure or temperature. DFT can also misrank two forms, as r²SCAN puts rutile above anatase, and hcp Co above bcc.", "The gap in r²SCAN is typically 20 to 30% too narrow, by our tests."], "caution": "Some of these results are doubtful; see the notes after them.", "values": {"host_band_gap_eV": 4.07, "stable_charges": [1, 0, -1], "further_charges_may_be_stable": true, "transition_levels": [{"charges": "+1/0", "above_valence_band_eV": 0.04, "below_conduction_band_eV": 4.03}, {"charges": "0/-1", "above_valence_band_eV": 0.86, "below_conduction_band_eV": 3.21}], "capture_of_a_carrier": {"charge_before": 0, "captures": "electron", "zero_phonon_line_eV": 3.21, "relaxation_energy_eV": 1.53, "mean_phonon_energy_meV": 57, "huang_rhys_factor": 26.8, "classical_barrier_to_nonradiative_capture_eV": 0.47, "emission_peak_if_radiative_eV": 1.69, "emission_width_at_300_K_eV": 0.78}}, "structure": {"cell": {"a": 4.597, "c": 2.954}, "sites": [["Ti", "2a", 0, 0, 0], ["O", "4f", 0.3046, 0.3046, 0]], "relaxed_in": "r²SCAN", "starting_structure": "a measured one from the Crystallography Open Database"}, "ground_state": {"method": "r²SCAN", "program": "our DFT code", "energy_above_hull_meV_per_atom": 14, "magnetic_order": "none"}, "notes_on_the_results": {"notes": ["VASP then relaxed the perfect cell and three of the defect's structures in DD-RSH-CAM, on the same lattice. The perfect cell's atoms moved by up to 0.01 Å, which gained 0.06 eV, and the defect's structures were given the same moves beforehand. The valence-band top is the perfect cell's highest level, moved by r²SCAN's step from its k-point to the true top. The gap of 4.07 eV is DD-RSH-CAM's by our DFT code on r²SCAN's structure, plus the 0.02 eV by which relaxing widened it at the cell's k-point. DD-RSH-CAM's share of exact exchange falls from 100% at short range to 14% at long range, which is the inverse of the crystal's electronic permittivity, and is half way between at 0.3 Å. Where a band edge is made of d levels whose shell isn't full, DD-RSH-CAM's gap can be far too wide: by 1 to 3 eV in the monoxides from MnO to NiO (Liu et al., 2020, J. Phys.: Condens. Matter 32, 015502). In our tests it is 0.7 eV too wide in TiO₂, whose shell is empty, and in LiCoO₂, whose cobalt has no moment, it is 6.5 eV where HSE06 gives 4.2.", "With r²SCAN, VASP also relaxed the states that are stable or nearly so in a larger supercell, of 192 atoms whose images lie 13.0 Å apart, and corrected them likewise. That changed their energies by +0.06 eV at +1, −0.01 eV at 0 and +0.01 eV at −1. DD-RSH-CAM wasn't run in that cell, and its energies at those charges are given the same changes.", "As the Fermi level rises through the gap, the defect's charge goes from +1 to 0, then −1. (+1/0) lies 0.04 eV above the valence-band top and 4.03 eV below the conduction-band bottom. (0/−1) lies 0.86 eV above the valence-band top and 3.21 eV below the conduction-band bottom.", "Counting from the valence-band top, the study from r²SCAN's energies, in HSE06's gap of 3.4 eV, has (0/−1) at 0.06 eV. That puts (0/−1) 3.32 eV below HSE06's conduction-band bottom. That study's energy at a charge of 0 isn't plain r²SCAN's, whose self-interaction tends to spread a carrier. The trapped hole's energy is taken from its orbital, as calculated in the same structure without that carrier.", "At a charge of −1, it has 6 O at 2.12 Å, where Ti had 6 O at 1.94 to 1.99 Å. At a charge of 0, with one unpaired electron and 76% of the atoms' spin on one O, it has 6 O at 2.09 to 2.19 Å, where Ti had 6 O at 1.94 to 1.99 Å. At a charge of +1, it has 6 O at 2.01 to 2.25 Å, where Ti had 6 O at 1.94 to 1.99 Å, and lies 0.3 Å off the site, and one O atom has moved 1.0 Å off its site, and two O have formed a bond of 1.47 Å.", "The defect's own relaxation in DD-RSH-CAM gained 0.08 eV at +1, 0.10 eV at 0 and 0.02 eV at −1.", "At a charge of 0 the defect can capture an electron from the conduction-band bottom, which frees 3.21 eV. The atoms then move, by 2.8 amu^½ Å in mass-weighted distance, and give 1.53 eV to phonons, so the emission peaks at 1.69 eV. Of that relaxation, 0.31 eV is the correction for the cell's size, mostly for the ions' polarisation beyond it. The motion and its forces are only those within the cell. By the forces that set off that motion, the phonons' mean energy is 57 meV, and so the Huang–Rhys factor is 27. That makes the band 0.69 eV wide at half its height in the cold, and 0.78 eV at 300 K. The two states' parabolas cross 0.47 eV up, which is the classical barrier to capture without light. Any error in DD-RSH-CAM's gap passes into these energies. Stiff modes rule the phonons' mean energy, so the Huang–Rhys factor is a lower bound. This hybrid's light wasn't checked against measurement.", "No starting structure put a second hole into the first one's distortion, so a state with two may lie lower than any here, which would deepen its level or add one.", "The level (+1/0) lies so near the valence-band top that the charge +1 may not be stable.", "The functionals r²SCAN, HSE06 and DD-RSH-CAM agree that this defect can turn negative (an acceptor level), but not on whether it can also turn positive (a donor level): in r²SCAN it is stable at a charge of 0 and −1; in HSE06 and DD-RSH-CAM at +1, 0 and −1. A level counts here however deep it is, and needn't dope the crystal. Further charges may be stable in each. Of the levels that can be compared, (0/−1) differs most: r²SCAN, HSE06 and DD-RSH-CAM put it 2%, 8% and 21% of the way up their gaps, and differ by 19% of the gap. These results aren't independent: each hybrid starts from r²SCAN's structures and spins and tries no other charge, and r²SCAN takes HSE06's band edges.", "Across a series of dopants on Ti's site in this crystal, r²SCAN, HSE06 and DD-RSH-CAM mostly agree on the trend of the levels that all three give as values. Among 10 dopants, 41 pairs of those levels have the same charges and lie at least 5% of the gap apart in some functional, and all three put 37 of these pairs in the same order. That leaves out any level that one of them doesn't settle, on which they may agree less. On whether a dopant can turn positive, negative, both or neither anywhere in the gap, they agree for 12 of the 13 whose stable charges all three give.", "The remaining notes are on the crystal's structure and ground state.", "The crystal lies 14 meV per atom above another structure of this formula, a measured one (COD 7206075) in space group I4_1/amd."]}, "run_times": {"this_property": ["Our DFT code, r²SCAN DFPT permittivity and Born charges with their ground state (6 atoms, 216 k-points, further k-points of its own for the field's response): 11 s on 4 vCPUs (AMD EPYC).", "Our DFT code, RPA@r²SCAN dielectric matrix at one q-point with its ground state (6 atoms, 8 k-points, 560 empty bands, 150 eV screening cutoff): 6 s on 4 vCPUs (AMD EPYC).", "Our DFT code, DD-RSH-CAM single point (6 atoms, 200 k-points): 11 s on 16 vCPUs (AMD EPYC).", "Our DFT code, DD-RSH-CAM's screened stand-in single point with band energies (6 atoms, 200 k-points, bands at 3 k-points): 23 s on 16 vCPUs (AMD EPYC).", "Our DFT code, r²SCAN single point (6 atoms, 144 k-points): 5 s on 4 vCPUs (AMD EPYC).", "Our DFT code, HSE06 single point with band energies (6 atoms, 200 k-points, bands at 3 k-points): 17 s on 16 vCPUs (AMD EPYC).", "Our DFT code, r²SCAN single point with band energies (6 atoms, 490 k-points, bands at 4 k-points): 9 s on 4 vCPUs (Intel Xeon).", "Our DFT code, r²SCAN DFPT Γ-point phonons, permittivity and Born charges with their ground state (6 atoms, 216 k-points, further k-points of its own for the field's response): 23 s on 4 vCPUs (AMD EPYC).", "Our DFT code, r²SCAN DFPT Γ-point phonons with their ground state (6 atoms, 882 k-points): 14 s on 16 vCPUs (AMD EPYC).", "pydefect, finite-size charge corrections, 26 runs: 1 to 4 s each on 4 vCPUs, summing to 59 s.", "Its runs, timed or not, include those on the perfect crystal, and the semilocal search for the defect's structures."]}}